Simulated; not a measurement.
{"material": "ZnO with Sr on 33.3% of the cation sites, stress-free", "wanted": "its permittivity, stiffness and piezoelectric constants", "series": ["ZnO with 16 X on cation sites, in a cell of 48 formula units, stress-free: the element X changes", "ZnO with n Sr on cation sites, in a cell of 48 formula units, stress-free: the number n changes"], "method": "Plane-wave PAW DFT in our DFT code, at 0 K, in a neutral periodic cell of 48 formula units, Zn32Sr16O48, with a smooth cutoff centred at 570 eV (510 in HSE06). Structures were searched with the learned potential PET-MAD, and relaxed on the forces of r²SCAN+rVV10. The cations are in one fixed quasi-random arrangement. The cell's a and c are relaxed, and it keeps its hexagonal shape. Values in r²SCAN, PBEsol, LDA and HSE06 are each relaxed again in that functional, on its own lattice. Gaps are between the last filled and the first empty level on four k-points that include Γ, after a search for lower electronic states. Optical permittivities and Born charges are by perturbation theory, on k-points that our DFT code refines. The ions' harmonic response, the stiffness and the Berry phases are by finite differences on a shifted 2×2×2 k-mesh, and in HSE06 on those four points.", "definitions": "Permittivities are relative and at fixed strain, stiffnesses are at fixed field, and piezoelectric constants are the proper ones. All are those of one domain, with no part from moving walls, hopping defects or a change of phase. Axis 3 is c, from a cation to the anion that it bonds along c, and the tensors are averaged about it. d33f = e33/C33 and e31f = e31 − e33·C13/C33 are a clamped film's, kt² = e33²/(e33² + ε₀·ε33·C33), and the sound speed is the longitudinal one at open circuit. The effective polar frequency is that at which one vibration with all the Born charges' strength would give the ions' part of the permittivity. The shifts are means along axis 3, for a field or a strain along it, and linearity is tested only there. Coordinations are Hoppe's effective ones.", "known_errors": ["Mean errors of r²SCAN+rVV10 against measurements at room temperature, with marks that were set beforehand: undoped wurtzites' stiffness, 5% on 15 values (mark 10%); undoped wurtzites' piezoelectric constants, 17% on 6 values (mark 20%); undoped wurtzites' static permittivity, 8% on 5 values (mark 15%); d33 in wurtzite alloys other than AlScN, 57% on 4 values (mark 30%), which misses; their gain in d33, 37% on 6 changes with doping (mark 50%); wurtzites' optical permittivity, 12% on 11 values (mark 10%) and 37% on 5 changes with doping (mark 50%), which misses.", "For ZnO and its alloys alone, the sizes were off by these amounts: static permittivity +12 to +18% (2 values); constants e +9 to +43% (3 values); constants d +71 to +122% (2 values); stiffness −19 to +14% (5 values); optical permittivity +13 to +20% (7 values).", "Most alloys' measured values are films' or resonators', and laboratories differ by up to about half, so that error may not all be the method's. Strained films, GaN's piezoelectric constants and hosts other than AlN, GaN and ZnO weren't checked against measurements.", "Against denser k-meshes, in three alloys, the semilocal permittivities, stiffnesses and e33 moved by 0.2% at most, and the shears' e by under 2%.", "In 8 polar cells VASP, along our DFT code's patterns of shifts, differed on average by 12.6% in the ions' part of ε33, 1.2% in e33 and 0.3% in C33.", "In 12 nitride alloys, the standard deviation between two or three quasi-random arrangements was 0 to 8% in e33, 1 to 12% in d33f and 0 to 5% in ε33."], "doubts": ["Some of these results are doubtful; see the notes after them."], "phases": {"wurtzite": {"static_permittivity_33": {"r²SCAN+rVV10": 15.0, "LDA": 12.81}, "static_permittivity_11": {"r²SCAN+rVV10": 10.72, "LDA": 10.56}, "optical_permittivity_33": {"r²SCAN+rVV10": 3.96, "LDA": 4.37}, "optical_permittivity_11": {"r²SCAN+rVV10": 3.97, "LDA": 4.37}, "e33_C_per_m2": {"r²SCAN+rVV10": 1.06, "LDA": 1.3}, "e31_C_per_m2": {"r²SCAN+rVV10": -1.37, "LDA": -1.14}, "e15_C_per_m2": {"r²SCAN+rVV10": -0.7, "LDA": -0.67}, "d33_pm_per_V": {"r²SCAN+rVV10": 42.3, "LDA": 43.4}, "d31_pm_per_V": {"r²SCAN+rVV10": -25.9, "LDA": -24.6}, "d15_pm_per_V": {"r²SCAN+rVV10": -40.1, "LDA": -36.0}, "d33f_pm_per_V": {"r²SCAN+rVV10": 9.29, "LDA": 10.82}, "e31f_C_per_m2": {"r²SCAN+rVV10": -2.05, "LDA": -2.0}, "thickness_coupling_kt2_percent": {"r²SCAN+rVV10": 6.9, "LDA": 11.0}, "C33_GPa": {"r²SCAN+rVV10": 114, "LDA": 120}, "C11_GPa": {"r²SCAN+rVV10": 101, "LDA": 110}, "C12_GPa": {"r²SCAN+rVV10": 70, "LDA": 76}, "C13_GPa": {"r²SCAN+rVV10": 73, "LDA": 79}, "C44_GPa": {"r²SCAN+rVV10": 17, "LDA": 19}, "sound_speed_along_c_km_per_s": {"r²SCAN+rVV10": 4.82, "LDA": 4.96}, "gap_eV": {"r²SCAN+rVV10": 1.89, "LDA": 1.52}, "lattice_constants_A": {"r²SCAN+rVV10": [3.456, 5.414], "LDA": [3.411, 5.362]}, "no_value": {"r²SCAN": "It had 1 of its 24 columns turn over. It ended with a mean buckling of 0.58 Å, 0 columns flat, and its atoms 0.30 Å rms sideways from their sites.", "PBEsol": "It had 1 of its 24 columns turn over. It ended with a mean buckling of 0.58 Å, 0 columns flat, and its atoms 0.29 Å rms sideways from their sites.", "HSE06": "It had 1 of its 24 columns turn over. It ended with a mean buckling of 0.57 Å, 0 columns flat, and its atoms 0.27 Å rms sideways from their sites."}, "what_explains_them_in_r²SCAN+rVV10": {"c_over_a": 1.566, "mean_u": 0.3889, "least_and_most_buckling_of_a_column_A": [0.21, 0.8], "volume_per_cation_site_A3": 28.0, "density_g_per_cm3": 5.265, "by_element": {"Zn": {"coordination": 3.9, "bond_A": 1.989, "bader_charge_e": 1.25, "born_charge_11_33_e": [2.03, 2.03], "shift_against_O_pm_per_MV_per_cm": 2.31, "shift_against_O_pm_per_percent_of_strain": -2.7}, "Sr": {"coordination": 4.2, "bond_A": 2.382, "bader_charge_e": 1.54, "born_charge_11_33_e": [2.37, 2.44], "shift_against_O_pm_per_MV_per_cm": 3.73, "shift_against_O_pm_per_percent_of_strain": -3.58}, "O": {"coordination": 3.2, "bond_A": 2.03, "bader_charge_e": -1.35, "born_charge_11_33_e": [-2.15, -2.16]}}, "largest_shear_stress_that_the_held_shape_leaves_GPa": 0.7, "effective_polar_frequency_11_33_per_cm": [304, 240], "ions'_part_of_the_permittivity_33": {"linear": 11.04, "between fields of ±1 MV/cm": 39.8}, "with_the_ions_clamped": {"e33_C_per_m2": -0.52, "C33_GPa": 229}, "ions'_part_of_e33_C_per_m2": {"linear": 1.58, "between strains of ±0.5%": -3.79}}}}, "changes": {"from": "ZnO, stress-free", "the wurtzite phase's static permittivity along c": {"r²SCAN+rVV10": 5.48, "LDA": 2.7, "methods_agree_on_the_sign": "yes"}, "the wurtzite phase's e33, in C/m²": {"r²SCAN+rVV10": -0.27, "LDA": -0.02, "methods_agree_on_the_sign": "yes"}, "the wurtzite phase's d33 with its plane clamped, in pm/V": {"r²SCAN+rVV10": 3.34, "LDA": 5.31, "methods_agree_on_the_sign": "yes"}, "the wurtzite phase's thickness coupling kt², in %": {"r²SCAN+rVV10": -1.7, "LDA": 3.5, "methods_agree_on_the_sign": "no"}, "the wurtzite phase's C33, in GPa": {"r²SCAN+rVV10": -109, "LDA": -119, "methods_agree_on_the_sign": "yes"}}, "r²SCAN+rVV10_structure_of_the_wurtzite_phase": {"cell_A": [[10.369, 0.0, 0.0], [0.0, 11.973, 0.0], [0.0, 0.0, 10.827]], "fractional_positions": {"Zn": "0.0074 0.0289 0.9911; 0.1693 0.2419 0.9973; 0.9929 0.1487 0.2373; 0.9949 0.0200 0.4996; 0.1324 0.2585 0.4940; 0.9842 0.1706 0.7484; 0.1583 0.4108 0.7533; 0.9954 0.6704 0.2708; 0.1647 0.9367 0.2683; 0.9833 0.4977 0.5217; 0.9846 0.6744 0.7453; 0.1581 0.9197 0.7532; 0.3233 0.1653 0.2699; 0.5154 0.4068 0.2711; 0.5175 0.2438 0.4712; 0.3325 0.5041 0.0133; 0.4948 0.7428 0.9950; 0.5290 0.9140 0.2633; 0.5145 0.7448 0.5095; 0.5187 0.9068 0.7462; 0.8213 0.2500 0.9720; 0.6808 0.1482 0.2677; 0.6907 0.9880 0.4995; 0.8295 0.2426 0.5119; 0.6656 0.1521 0.7274; 0.8332 0.4103 0.7332; 0.6479 0.4985 0.9880; 0.8565 0.9158 0.2628; 0.6837 0.5067 0.5096; 0.8230 0.7516 0.5125; 0.6738 0.6678 0.7428; 0.8503 0.9280 0.7348", "Sr": "0.1549 0.4047 0.2218; 0.9765 0.4942 0.9685; 0.1123 0.7750 0.0296; 0.1462 0.7668 0.4937; 0.3506 0.9913 0.0121; 0.5063 0.2761 0.0382; 0.3667 0.0130 0.4932; 0.3092 0.1625 0.7381; 0.5280 0.3916 0.7372; 0.3527 0.6786 0.2433; 0.3262 0.4750 0.4855; 0.3343 0.6636 0.7625; 0.6860 0.0228 0.0045; 0.8347 0.3863 0.2662; 0.7897 0.7782 0.9788; 0.6983 0.6538 0.2448", "O": "0.0087 0.9943 0.1794; 0.1629 0.2095 0.1812; 0.9804 0.1735 0.4228; 0.1142 0.4129 0.4358; 0.0069 0.0155 0.6828; 0.1210 0.2645 0.6782; 0.9974 0.1883 0.9335; 0.1832 0.4068 0.9629; 0.9746 0.5280 0.1881; 0.1514 0.7689 0.2539; 0.9611 0.6497 0.4513; 0.1553 0.9599 0.4434; 0.9978 0.5011 0.7130; 0.1399 0.7612 0.7146; 0.9641 0.6759 0.9203; 0.1542 0.9473 0.9309; 0.3508 0.9979 0.2415; 0.5083 0.2322 0.2578; 0.3131 0.2126 0.4453; 0.5423 0.4084 0.4503; 0.3402 0.9652 0.7108; 0.5093 0.2073 0.6476; 0.3324 0.1779 0.9524; 0.4803 0.4433 0.9385; 0.3605 0.4789 0.2087; 0.5359 0.7757 0.1698; 0.3512 0.6740 0.4690; 0.5449 0.8966 0.4414; 0.3177 0.4717 0.7003; 0.5255 0.7523 0.6888; 0.3211 0.6707 0.9986; 0.5340 0.8909 0.9271; 0.6891 0.9921 0.2216; 0.8249 0.2083 0.1595; 0.6848 0.1512 0.4472; 0.8296 0.4058 0.4832; 0.6782 0.9920 0.6847; 0.8243 0.2462 0.6924; 0.6573 0.1902 0.9046; 0.7852 0.4017 0.9170; 0.6533 0.4657 0.1691; 0.8719 0.7703 0.1866; 0.6721 0.6625 0.4587; 0.8540 0.9107 0.4489; 0.6967 0.5160 0.6878; 0.8288 0.7635 0.6956; 0.6317 0.6483 0.9250; 0.8663 0.9522 0.9124"}}, "notes_on_the_results": {"doubts": ["The wurtzite phase's softest strain has a modulus of 8 GPa in r²SCAN+rVV10 and 6 GPa in LDA, so the constants d that involve it are uncertain.", "The wurtzite phase's ions don't respond linearly to fields of ±1 MV/cm in r²SCAN+rVV10, so its linear values may hold only for much smaller ones.", "The wurtzite phase's ions don't respond linearly to strains of ±0.5% in r²SCAN+rVV10, so its linear values may hold only for much smaller ones."]}, "run_times": ["one phase's search with PET-MAD, and its r²SCAN+rVV10 relaxations in our DFT code, 2 runs (96 atoms): 138 to 489 s each on 8 vCPUs (AMD EPYC, Intel Xeon).", "r²SCAN+rVV10 relaxations and responses to fields and strains, for 1 phase, in our DFT code (96 atoms): 8,209 s on 16 vCPUs (Intel Xeon).", "the phases relaxed again in r²SCAN, in our DFT code, with steps from PET-MAD (96 atoms): 104 s on 8 vCPUs (AMD EPYC).", "the phases relaxed again in PBEsol, in our DFT code, with steps from PET-MAD (96 atoms): 99 s on 8 vCPUs (AMD EPYC).", "the phases relaxed again in LDA, in our DFT code, with steps from PET-MAD (96 atoms): 88 s on 8 vCPUs (Intel Xeon).", "LDA relaxations and responses to fields and strains, for 1 phase, in our DFT code (96 atoms): 2,378 s on 16 vCPUs (AMD EPYC 9R45).", "HSE06 relaxations and responses to fields and strains, for 1 phase, in our DFT code (96 atoms): 11,741 s on 16 vCPUs (Intel Xeon)."]}